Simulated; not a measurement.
{"material": "amorphous Mg₀.₈Sc₀.₂O₀.₉₄N₀.₁ on InAs", "family": "amorphous insulators on silicon, germanium and other cubic channels", "design": {"channel": "InAs", "host": "Mg", "guest": "Sc", "share": 0.2, "nitrogen": 0.1}, "what": "one cell of amorphous Mg₀.₈Sc₀.₂O₀.₉₄N₀.₁", "formula": "Mg48Sc12N6O57", "method": "Quenched from the melt with the learned potential PET-MAD, which also gave the vibrations, and relaxed with its cell in r²SCAN (our DFT code). The gap with vibrations is from one snapshot, so its difference from the gap at rest is noisy. A gap is at Γ. It passes over one filled level for every 20 anions, and up to as many empty ones that are spread over fewer than ten atoms. The optical permittivity is from r²SCAN in VASP.", "check_against_measurements": {"summary": "This method failed its check, against internal photoemission from one group on 12 channels and photoemission from seven groups on silicon. Between channels, a change in the insulator's conduction edge over the channel's valence edge was 0.68 eV off (root mean square), where 0.5 was allowed and predicting no change gives 0.70. A change of insulator was 0.69 eV off for electrons, against 0.64, and 0.87 for holes, against 0.92. Without silica, both were about twice as far off as predicting no change. Against internal photoemission, the conduction edges of insulators other than silica lay 0.5 eV too low on silicon, on average, and 0.5 eV too high on germanium. Barriers for holes were 0.7 eV too high on average, and Al₂O₃'s and HfO₂'s on silicon 0.9 to 2.3 eV too high. Nine of the alloy channels weren't compared, SiGe among them. The channel's gap, which the barrier for electrons subtracts, is unchecked, as are the density, the permittivity and the bonds.", "properties": {}}, "caveats": ["By our own rule, a cell is partly crystallised if its cations' strongest Bragg peak is over half a perfect crystal's. Glassy ones have 0.15 to 0.4 of it, and some lie between.", "The hybrid's gaps of these glasses can miss those of real films by about 2 eV either way. Silica's is 9.9 eV against a measured 8.9 (Afanas'ev and Stesmans, 2000)."], "quench_ps": 13.8, "partly_crystallised": false, "density_g_cm3": 3.105, "optical_permittivity_zz": 3.422, "gap_ev": {"r2scan": 2.96, "hse06": 3.695, "dielectric_dependent_pbe0": 4.751, "dielectric_dependent_pbe0_with_vibrations": 4.398}, "cations": {"Mg": {"anions_around": 4.729, "median_bond_angstrom": 2.048}, "Sc": {"anions_around": 5.75, "median_bond_angstrom": 2.112}}, "largest_force_left_ev_angstrom": 0.059, "structure_from_learned_potential": {"lattice_angstrom": [[11.295, 0.0, 0.0], [0.0, 11.295, 0.0], [0.0, 0.0, 11.295]], "sites_fractional": [["Sc", 0.9622, 0.2719, 0.592], ["O", 0.2915, 0.616, 0.979], ["O", 0.8736, 0.1868, 0.9504], ["O", 0.2548, 0.75, 0.7222], ["O", 0.1794, 0.4794, 0.3431], ["O", 0.7785, 0.7556, 0.8901], ["O", 0.4857, 0.8543, 0.847], ["Mg", 0.4277, 0.7265, 0.7148], ["O", 0.0377, 0.7293, 0.9535], ["Sc", 0.693, 0.2686, 0.2089], ["O", 0.3926, 0.3768, 0.9546], ["N", 0.849, 0.0945, 0.2098], ["O", 0.2575, 0.7552, 0.4106], ["O", 0.8782, 0.4376, 0.8727], ["Mg", 0.1802, 0.6786, 0.8612], ["O", 0.309, 0.3099, 0.7018], ["Mg", 0.0114, 0.4318, 0.2345], ["Mg", 0.3688, 0.7723, 0.2689], ["Mg", 0.3418, 0.9883, 0.1326], ["Mg", 0.7391, 0.3935, 0.7197], ["O", 0.1491, 0.5584, 0.5809], ["Mg", 0.2784, 0.59, 0.4675], ["Mg", 0.9967, 0.5496, 0.9793], ["Mg", 0.1129, 0.0865, 0.9236], ["Mg", 0.2247, 0.6061, 0.1422], ["Mg", 0.222, 0.4395, 0.9686], ["Mg", 0.0423, 0.0353, 0.2358], ["Sc", 0.6147, 0.9473, 0.7215], ["O", 0.8675, 0.4254, 0.6098], ["Mg", 0.7961, 0.531, 0.1948], ["Mg", 0.752, 0.7179, 0.7087], ["Mg", 0.3948, 0.0106, 0.8854], ["Sc", 0.0727, 0.0307, 0.551], ["O", 0.0586, 0.2194, 0.2425], ["Mg", 0.5646, 0.3456, 0.4282], ["Mg", 0.4271, 0.391, 0.6079], ["Mg", 0.3753, 0.1279, 0.6279], ["O", 0.7315, 0.8623, 0.1165], ["O", 0.6447, 0.6138, 0.2175], ["O", 0.7405, 0.2155, 0.743], ["Mg", 0.2229, 0.9207, 0.7362], ["O", 0.9355, 0.6793, 0.7044], ["Mg", 0.8795, 0.771, 0.048], ["N", 0.4358, 0.4899, 0.451], ["Mg", 0.7967, 0.9799, 0.5337], ["O", 0.8976, 0.5477, 0.333], ["Mg", 0.8536, 0.0813, 0.7976], ["N", 0.8441, 0.3561, 0.1638], ["O", 0.6987, 0.5904, 0.4776], ["O", 0.6375, 0.4459, 0.9784], ["Mg", 0.7705, 0.0641, 0.0458], ["Mg", 0.6292, 0.1603, 0.871], ["O", 0.6473, 0.2051, 0.0411], ["Mg", 0.208, 0.4587, 0.7066], ["Mg", 0.7481, 0.5776, 0.9203], ["O", 0.2912, 0.2592, 0.2771], ["O", 0.9835, 0.3523, 0.4224], ["O", 0.0077, 0.7119, 0.4519], ["Sc", 0.0951, 0.7919, 0.3248], ["Mg", 0.514, 0.5089, 0.8612], ["O", 0.6855, 0.9985, 0.9052], ["Sc", 0.9404, 0.8399, 0.7934], ["Mg", 0.971, 0.5089, 0.7282], ["Mg", 0.5868, 0.5574, 0.6107], ["O", 0.3877, 0.5872, 0.2074], ["O", 0.9927, 0.9583, 0.9263], ["O", 0.1156, 0.2569, 0.981], ["Sc", 0.3619, 0.4284, 0.2961], ["Mg", 0.8351, 0.6924, 0.422], ["Mg", 0.9867, 0.2936, 0.858], ["Sc", 0.5379, 0.5242, 0.1117], ["O", 0.1057, 0.9599, 0.3848], ["O", 0.1208, 0.519, 0.846], ["O", 0.2108, 0.775, 0.1755], ["Sc", 0.8909, 0.2118, 0.3441], ["Mg", 0.7765, 0.3396, 0.9875], ["O", 0.3653, 0.9909, 0.3042], ["O", 0.3798, 0.1288, 0.029], ["Mg", 0.9541, 0.2234, 0.1002], ["O", 0.5468, 0.6589, 0.975], ["Mg", 0.039, 0.5294, 0.4483], ["O", 0.0652, 0.8922, 0.6672], ["O", 0.4633, 0.8488, 0.1189], ["Mg", 0.4812, 0.2679, 0.0677], ["Sc", 0.1123, 0.8661, 0.0434], ["O", 0.7671, 0.8555, 0.4024], ["O", 0.9793, 0.8568, 0.1883], ["Mg", 0.2791, 0.9255, 0.4346], ["O", 0.9099, 0.1079, 0.4932], ["Mg", 0.6077, 0.1884, 0.6192], ["O", 0.5821, 0.7723, 0.6367], ["O", 0.6023, 0.3725, 0.6059], ["Mg", 0.165, 0.2125, 0.7043], ["N", 0.5281, 0.3591, 0.224], ["O", 0.7294, 0.293, 0.3899], ["Mg", 0.6028, 0.8525, 0.4791], ["Sc", 0.6393, 0.8337, 0.9606], ["O", 0.0651, 0.3544, 0.7109], ["N", 0.4955, 0.1164, 0.764], ["O", 0.4313, 0.5472, 0.7102], ["O", 0.1096, 0.4867, 0.0999], ["O", 0.6232, 0.0147, 0.5536], ["O", 0.2648, 0.8854, 0.941], ["O", 0.2466, 0.0919, 0.8081], ["Mg", 0.3981, 0.1492, 0.3528], ["Mg", 0.5572, 0.605, 0.3709], ["Mg", 0.2077, 0.2046, 0.1292], ["Mg", 0.8037, 0.4454, 0.4516], ["O", 0.1347, 0.199, 0.5318], ["Mg", 0.6052, 0.7879, 0.2114], ["O", 0.6789, 0.5592, 0.7591], ["N", 0.8011, 0.9183, 0.7034], ["Mg", 0.0897, 0.7238, 0.6105], ["O", 0.5172, 0.7726, 0.3583], ["O", 0.0043, 0.1419, 0.7317], ["Sc", 0.3923, 0.7579, 0.9848], ["Mg", 0.8241, 0.9231, 0.2531], ["Mg", 0.3653, 0.2342, 0.8517], ["O", 0.8542, 0.6047, 0.0587], ["O", 0.4608, 0.2149, 0.4987], ["Mg", 0.1495, 0.2891, 0.3825], ["O", 0.1606, 0.035, 0.1065], ["O", 0.269, 0.9997, 0.5836]]}, "structure_after_r2scan": {"lattice_angstrom": [[11.347, -0.14, 0.343], [-0.14, 11.156, 0.109], [0.343, 0.109, 11.43]], "sites_fractional": [["Sc", 0.9582, 0.268, 0.5964], ["O", 0.2816, 0.6219, 0.988], ["O", 0.9151, 0.1991, 0.9473], ["O", 0.2747, 0.7717, 0.7453], ["O", 0.1822, 0.4934, 0.3364], ["O", 0.7746, 0.7549, 0.8853], ["O", 0.493, 0.8448, 0.856], ["Mg", 0.4351, 0.7242, 0.731], ["O", 0.0531, 0.7505, 0.9532], ["Sc", 0.6958, 0.255, 0.2045], ["O", 0.4006, 0.3839, 0.9532], ["N", 0.8391, 0.0975, 0.2118], ["O", 0.2538, 0.7674, 0.419], ["O", 0.8864, 0.4523, 0.883], ["Mg", 0.186, 0.6791, 0.8623], ["O", 0.3042, 0.3007, 0.7028], ["Mg", 0.0006, 0.4242, 0.233], ["Mg", 0.3736, 0.7868, 0.2767], ["Mg", 0.3901, 0.9887, 0.1215], ["Mg", 0.7306, 0.3894, 0.7128], ["O", 0.1421, 0.5576, 0.5822], ["Mg", 0.2761, 0.595, 0.4654], ["Mg", 0.9988, 0.5668, 0.9857], ["Mg", 0.0668, 0.0884, 0.9196], ["Mg", 0.219, 0.5929, 0.1649], ["Mg", 0.2316, 0.449, 0.9725], ["Mg", 0.0374, 0.0395, 0.2374], ["Sc", 0.6136, 0.9423, 0.7232], ["O", 0.8682, 0.4269, 0.6079], ["Mg", 0.8004, 0.5342, 0.1919], ["Mg", 0.7516, 0.7164, 0.7124], ["Mg", 0.382, 0.0033, 0.8769], ["Sc", 0.0613, 0.0342, 0.5502], ["O", 0.0524, 0.2255, 0.2389], ["Mg", 0.5611, 0.3449, 0.4261], ["Mg", 0.4273, 0.3966, 0.616], ["Mg", 0.3787, 0.1351, 0.6272], ["O", 0.7398, 0.8688, 0.1123], ["O", 0.647, 0.6091, 0.2242], ["O", 0.7412, 0.2138, 0.7431], ["Mg", 0.2172, 0.9268, 0.7149], ["O", 0.9311, 0.6765, 0.7098], ["Mg", 0.8857, 0.7932, 0.0291], ["N", 0.4268, 0.4864, 0.4521], ["Mg", 0.7939, 0.9715, 0.5259], ["O", 0.8968, 0.5455, 0.3277], ["Mg", 0.8456, 0.0766, 0.7918], ["N", 0.8403, 0.3571, 0.1583], ["O", 0.6956, 0.585, 0.4761], ["O", 0.641, 0.4353, 0.9846], ["Mg", 0.7877, 0.0472, 0.0332], ["Mg", 0.6175, 0.1529, 0.8683], ["O", 0.6592, 0.1969, 0.0334], ["Mg", 0.2003, 0.4509, 0.704], ["Mg", 0.7545, 0.5762, 0.9224], ["O", 0.2834, 0.258, 0.2715], ["O", 0.9763, 0.3515, 0.4188], ["O", 0.9985, 0.7062, 0.4518], ["Sc", 0.0955, 0.7971, 0.3317], ["Mg", 0.5193, 0.5031, 0.8676], ["O", 0.6858, 0.9977, 0.8972], ["Sc", 0.9328, 0.8453, 0.7832], ["Mg", 0.9647, 0.5074, 0.7268], ["Mg", 0.5911, 0.5637, 0.6194], ["O", 0.3911, 0.5786, 0.1988], ["O", 0.9314, 0.9595, 0.9272], ["O", 0.1642, 0.2748, 0.9596], ["Sc", 0.3619, 0.4245, 0.2983], ["Mg", 0.8316, 0.6878, 0.4132], ["Mg", 0.0217, 0.3387, 0.8843], ["Sc", 0.5471, 0.5211, 0.1172], ["O", 0.1058, 0.9695, 0.3813], ["O", 0.1229, 0.5156, 0.8487], ["O", 0.2134, 0.767, 0.1906], ["Sc", 0.8808, 0.2097, 0.3494], ["Mg", 0.7853, 0.3338, 0.9817], ["O", 0.3718, 0.9956, 0.2915], ["O", 0.3836, 0.1383, 0.0266], ["Mg", 0.947, 0.219, 0.1104], ["O", 0.5503, 0.6491, 0.9804], ["Mg", 0.0358, 0.5259, 0.4449], ["O", 0.0676, 0.882, 0.6557], ["O", 0.4895, 0.8413, 0.1243], ["Mg", 0.4949, 0.2772, 0.0567], ["Sc", 0.1332, 0.865, 0.0638], ["O", 0.764, 0.8493, 0.3959], ["O", 0.9871, 0.8608, 0.1988], ["Mg", 0.2745, 0.9449, 0.4294], ["O", 0.9034, 0.1069, 0.4913], ["Mg", 0.609, 0.182, 0.6103], ["O", 0.5859, 0.7621, 0.6388], ["O", 0.5999, 0.37, 0.6043], ["Mg", 0.1595, 0.1991, 0.6984], ["N", 0.5251, 0.341, 0.2282], ["O", 0.7246, 0.2908, 0.3882], ["Mg", 0.5996, 0.8478, 0.4819], ["Sc", 0.6393, 0.8319, 0.966], ["O", 0.0576, 0.3448, 0.7157], ["N", 0.4942, 0.1018, 0.756], ["O", 0.435, 0.5452, 0.7196], ["O", 0.1004, 0.487, 0.0995], ["O", 0.6258, 0.0081, 0.5521], ["O", 0.2998, 0.8987, 0.9996], ["O", 0.2261, 0.0728, 0.8167], ["Mg", 0.4094, 0.1629, 0.3337], ["Mg", 0.5565, 0.6031, 0.3792], ["Mg", 0.2163, 0.1985, 0.1149], ["Mg", 0.8004, 0.4411, 0.4526], ["O", 0.1231, 0.2087, 0.5273], ["Mg", 0.6179, 0.785, 0.2192], ["O", 0.6798, 0.5517, 0.7635], ["N", 0.7999, 0.9128, 0.6925], ["Mg", 0.0711, 0.7186, 0.6015], ["O", 0.5161, 0.7706, 0.3635], ["O", 0.0013, 0.1146, 0.71], ["Sc", 0.3995, 0.7479, 0.0026], ["Mg", 0.8259, 0.9215, 0.2483], ["Mg", 0.3267, 0.2369, 0.8743], ["O", 0.8541, 0.6234, 0.0579], ["O", 0.4649, 0.2066, 0.4884], ["Mg", 0.1408, 0.2858, 0.3737], ["O", 0.1194, 0.0488, 0.0832], ["O", 0.2589, 0.0234, 0.5756]]}, "run_times": ["r²SCAN and HSE06 on the channel's crystal in our DFT code (8 atoms): 52 s on 16 vCPUs (AMD EPYC).", "melt, quench and vibrations of the glass with PET-MAD, 6 runs (123 atoms): 1,158 to 2,441 s each on 4 vCPUs (AMD EPYC, Intel Xeon).", "r²SCAN relaxation of the glass in our DFT code, 6 runs (123 atoms): 142 to 513 s each on 16 vCPUs (Intel Xeon).", "levels of the glass in our DFT code, once with HSE06 and twice with dielectric-dependent PBE0, 6 runs (123 atoms): 346 to 583 s each on 16 vCPUs (AMD EPYC).", "melt and quench of the insulator on the channel with PET-MAD, 10 runs (294 atoms): 1,305 to 1,691 s each on 16 vCPUs (AMD EPYC).", "r²SCAN relaxation of the stack in our DFT code, 10 runs (294 atoms): 395 to 929 s each on 16 vCPUs (AMD EPYC, Intel Xeon)."]}